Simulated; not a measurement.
{"formula": "KLaPaS4", "space_group": "Imma", "property": "band gap", "method": {"name": "HSE06, without phonons or spin–orbit coupling", "program": "dft", "known_error": "We have no test on such magnets, and in our tests on four magnetic dioxides of actinides HSE06 missed the measured gap by 0.3 eV on average."}, "notes": ["HSE06 with spin–orbit coupling isn't set up here for magnets.", "Spin–orbit coupling, which is left out, splits a partly filled f shell, and may change this gap markedly.", "The remaining notes are on the crystal's structure and ground state.", "Few compounds of Pa have been made, so a missing competing phase is likelier than usual.", "A partly filled 5f shell has several states in r²SCAN, and a calculation can end in one that is up to 0.1 eV per atom above the lowest, with another gap and another ranking of the magnetic orders.", "r²SCAN puts the filled 5f levels of protactinium too high and the empty ones too low, so the real gap may be much wider than r²SCAN's.", "The ground state's two gaps alone don't show whether spin–orbit coupling has inverted the bands.", "r²SCAN+rVV10 can choose the wrong magnetic order, or give one to a crystal that really has none."], "caution": "The crystal's structure or ground state is in some doubt; see the notes after the results.", "values": {"band_gap_eV": 1.8, "gap_type": "direct", "valence_top_at": "Γ", "conduction_bottom_at": "Γ", "least_direct_gap_eV": 1.8, "band_gap_with_spin_orbit_eV": null}, "structure": {"cell": {"a": 8.403, "b": 8.687, "c": 12.149}, "sites": [["K", "4e", 0, 0.25, 0.6268], ["La", "4a", 0, 0, 0], ["Pa", "4c", 0.25, 0.25, 0.25], ["S", "8h", 0, 0.0429, 0.2386], ["S", "8i", 0.223, 0.25, 0.0266]], "relaxed_in": "r²SCAN+rVV10", "starting_structure": "a calculated one from the Alexandria database"}, "ground_state": {"method": "r²SCAN+rVV10", "program": "dft", "energy_above_hull_meV_per_atom": 123, "band_gap_eV": 0.5, "band_gap_with_spin_orbit_eV": 0.35, "magnetic_order": "ferromagnetic", "kind_of_order_is_decided_in_this_method": false}, "notes_on_the_results": {"notes": ["Both edges belong to the majority spin.", "The remaining notes are on the crystal's structure and ground state.", "The ground state's moments on protactinium are the spins alone, without the orbital moments that spin–orbit coupling brings. The real moments on protactinium, and their order, may be quite different, or they may vanish.", "The magnetic order is undecided, since the lowest states are too close to rank with confidence.", "The gap depends on the order: in r²SCAN+rVV10 and on the same k-points, another state, with opposed spins and no net moment, has a gap that is 0.08 eV wider."]}, "run_times": {"this_property": ["HSE06 single point with band energies, 2 runs (14 atoms, 16 k-points, bands at 3 k-points, spin-polarised): 3.7 to 4.6 min each on 16 vCPUs (Intel Xeon).", "PBEsol+U single point, 2 runs (14 atoms, 2×2×2 k-mesh, spin-polarised): 34 s to 2.4 min each on 4 vCPUs (Intel Xeon).", "PBEsol+U search for the lowest filling of the orbitals (14 atoms, 2×2×2 k-mesh, spin-polarised, light settings): 62 s on 4 vCPUs (Intel Xeon).", "Together these used 2.5 vCPU-hours."]}}